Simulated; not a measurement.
{"formula": "AgIr(SO4)2", "space_group": "C2/m", "property": "point defect", "of": {"defect": "Ir on Ag's site"}, "method": {"name": "r²SCAN supercell at one k-point, searched from several starting structures in PBEsol, relaxed in VASP, given its energies by single points in our DFT code, corrected for its size, and set against HSE06's band edges", "program": "VASP 6.6.1 for the supercells' structures, with our DFT code for their energies, our DFT code for the band edges and the permittivity, and pydefect 0.10.1 for the correction", "known_error": "This sort of defect wasn't checked systematically, but donors' levels deeper than 0.1 eV were 0.4 eV from measured ones on average, and anion vacancies' 0.6 eV; formation energies were 0.5 eV off for Schottky and Frenkel pairs, nearly all in halides, and a like calculation of neutral oxygen vacancies was 0.8 eV off. All those tests but the oxygen vacancies' had VASP's energies for the supercells, and not our DFT code's. The cells weren't relaxed again in our DFT code, which would usually change the energies only slightly. A capture's relaxation and emission peak are more sensitive to that."}, "notes": ["Charges from +4 to 0 were calculated, in a supercell of 96 atoms whose images lie 10.5 Å apart. There, at one mean-value k-point, away from Γ, VASP relaxed 18 defect structures with PBEsol, and then, with r²SCAN, the best at each charge that the defect held. A relaxation stops, often at its first step in the second functional, once it is predicted to gain under 4 meV more in the first or 8 meV in the second, and that gain is counted. One that runs out of steps may have up to 50 meV left. The size correction (after Kumagai and Oba) uses a static permittivity of 5.0 to 9.9 by axis.", "O₂ is taken as no richer than at 1000 K and 1 bar, and all else is at 0 K.", "The remaining notes are on the crystal's structure and ground state.", "r²SCAN puts Cu's and Ag's filled d levels too high, so such a compound's gap is typically 0.8 to 1.5 eV too narrow, and can close."], "caution": "Some of these results are doubtful; see the notes after them.", "values": {"host_band_gap_eV": 3.62, "stable_charges": [2, 1, 0], "further_charges_may_be_stable": true, "transition_levels": [{"charges": "+2/+1", "above_valence_band_eV": 0.28, "below_conduction_band_eV": 3.34}, {"charges": "+1/0", "above_valence_band_eV": 1.7, "below_conduction_band_eV": 1.92}], "formation_energy_with_fermi_level_at_valence_band_top_eV": {"+2": 2.3, "+1": 2.58, "0": 4.29}, "formation_energy_with_fermi_level_in_mid_gap_eV": 4.29, "growth_for_these_energies": {"favours_the_defect": "most", "chemical_potentials_from_elements_at_0_K_eV": {"Ir": -0.17, "Ag": -0.58}, "in_equilibrium_with": ["solid IrO₂ from the Materials Project", "solid Ir₂S₃ from the Materials Project", "solid Ir₂(SO₄)₃ (structure by analogy)"]}, "opposite_growth": {"chemical_potentials_from_elements_at_0_K_eV": {"Ir": -0.65, "Ag": -0.72}, "in_equilibrium_with": ["O₂ gas at 1000 K and 1 bar", "solid Ag₂S₂O₇ from the Materials Project"], "adds_to_formation_energy_eV": 0.34}, "unpaired_electrons": {"+2": 0, "+1": 1, "0": 2}, "capture_of_a_carrier": {"charge_before": 1, "captures": "electron", "zero_phonon_line_eV": 1.92, "relaxation_energy_eV": null, "mean_phonon_energy_meV": null, "huang_rhys_factor": null, "classical_barrier_to_nonradiative_capture_eV": null, "emission_peak_if_radiative_eV": null, "emission_width_at_300_K_eV": null}}, "structure": {"cell": {"a": 7.971, "b": 5.164, "c": 7.334, "beta": 93.21}, "sites": [["Ag", "2a", 0, 0, 0], ["Ir", "2c", 0, 0, 0.5], ["S", "4i", 0.3666, 0, 0.7143], ["O", "4i", 0.2544, 0, 0.5464], ["O", "4i", 0.2884, 0, 0.8865], ["O", "8j", 0.0209, 0.2643, 0.2932]], "relaxed_in": "r²SCAN", "starting_structure": "a calculated one, made by putting other elements into a structure from the Materials Project or the Crystallography Open Database and relaxing it with the learned potential PET-OMat"}, "ground_state": {"method": "r²SCAN", "program": "our DFT code", "energy_above_hull_meV_per_atom": 0, "magnetic_order": "none"}, "notes_on_the_results": {"notes": ["Aligned by the mean electrostatic potential, HSE06's valence-band top lies 0.92 eV below r²SCAN's, and its conduction-band bottom 0.59 eV above r²SCAN's, whose gap is 2.11 eV with the supercell's settings. These values leave out spin–orbit coupling, which hardly changes the ground state's gap. Unless it is said below, a deep level stays put while those edges move, so its depth changes by that edge's shift.", "The formation energies and levels are from single points in our DFT code with r²SCAN, at the same k-point, on the structures that VASP relaxed: the perfect cell's and the defect's at charges of +2, +1 and 0. The elements' energies are our DFT code's too, as the chemical potentials are. The structures, the spins, the orbitals that decide which states count and the relaxation that follows a capture are VASP's. So are r²SCAN's own gap and band edges above, and the energy by which the perfect crystal traps a carrier, which therefore compares only roughly with the energies here.", "At a charge of +2, it has 6 O at 2.18 to 2.22 Å, where Ag had 6 O at 2.49 to 2.54 Å. At a charge of +1, with one unpaired electron and 88% of the atoms' spin on one Ir, it has 6 O at 2.20 to 2.54 Å, where Ag had 6 O at 2.49 to 2.54 Å. At a charge of 0, with two unpaired electrons and 87% of the atoms' spin on one Ir, it has 6 O at 2.37 to 2.47 Å, where Ag had 6 O at 2.49 to 2.54 Å.", "At a charge of +1 the defect can capture an electron from the conduction-band bottom, which frees 1.92 eV. The energy that the atoms then give to phonons is uncertain, since before they move the captured carrier may lie partly in a band, so it isn't given, and nor is what follows from it. Any error in HSE06's gap passes into these energies. Transitions within Ir's own d or f shells weren't calculated. The electron is taken from its band's edge, though by this method it first traps itself in this crystal, by 0.82 eV, which would lower the zero-phonon line by as much.", "Where Ir has a partly filled d or f shell, its levels are less sure, since r²SCAN misplaces such a shell. No run was made at a negative charge, since the search stops where PBEsol shows no level of the defect's own for more electrons, so such a state isn't ruled out. That near the valence-band top, and at so high a charge, (+2/+1) may not lie in the gap at all, given the error of the correction for the cell's size.", "The level (+2/+1) lies inside r²SCAN's own valence band, and would leave the gap if it moved with that edge to HSE06's. By this method, the last hole at a charge of +2 is bound hardly more deeply, if at all, than one that traps itself in the perfect crystal, which gains 0.31 eV with its self-interaction avoided. So it may belong or pass to the host, and that charge may not be stable. Each charge's spin was chosen at a k-point that splits degenerate levels, and in PBEsol unless another came close there, so a higher one may be the true one. Only the nearest neighbours are listed, so longer bonds may be left out. In such a compound of Ir, HSE06's gap may be too wide as well as too narrow, and the levels' depths err with it. The edges' error also passes into the formation energies of charged states, and of those with a shallow or localised carrier."]}, "run_times": {"this_property": ["Our DFT code, r²SCAN single point (12 atoms, 64 k-points): 7 s on 4 vCPUs (Intel Xeon 6975P-C).", "Our DFT code, HSE06 single point with band energies (12 atoms, 64 k-points, bands at 3 k-points): 55 s on 16 vCPUs (Intel Xeon).", "Our DFT code, r²SCAN single point with band energies (12 atoms, 147 k-points, bands at 4 k-points): 7 s on 4 vCPUs (AMD EPYC 9R45).", "Our DFT code, r²SCAN DFPT Γ-point phonons, permittivity and Born charges with their ground state (12 atoms, 96 k-points, further k-points of its own for the field's response): 40 s on 16 vCPUs (AMD EPYC).", "pydefect, finite-size charge corrections, 14 runs: 2 to 4 s each on 4 vCPUs, summing to 35 s.", "Our DFT code, r²SCAN single point, 4 runs (96 atoms, 1 k-point): from 54 s (charged cell) to 2.3 min (spin-polarised, charged cell) on 4 vCPUs (Intel Xeon), summing to 6.7 min.", "Its runs, timed or not, include those on the perfect crystal, and any on an element, but not those behind its hull of competing phases."]}}